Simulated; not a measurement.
{"formula": "K3Cr2P3S12", "space_group": "P2_1/c", "property": "a calculation that gave no result", "of": "relaxed structure and ground state", "method": {"name": "LAK", "program": "VASP 6.6.1", "in_general": "The crystal is relaxed with density functional theory in VASP, a plane-wave PAW code, using LAK, a meta-GGA functional, with spin. DFT starts from a learned potential's guess (PET-MAD or PET-OMat) where that lies near the starting structure, and from the starting structure too where the guess goes far. A few collinear magnetic orders are tried wherever a moment survives, and the relaxation keeps the starting symmetry unless such an order lowers it. All this is at 0 K, for perfectly ordered crystals, without zero-point energy, spin–orbit coupling, a Hubbard U or long-range dispersion forces. VASP gives the energies, forces and stresses, and our own optimiser moves the atoms and the cell, with the stress corrected for the finite cutoff."}, "notes": ["Its times may leave out other runs that it had begun."], "structure": {"relaxed_in": null, "starting_structure": "a measured one from the Crystallography Open Database", "before_relaxation": {"space_group": "P2_1/c", "cell": {"a": 9.733, "b": 12.061, "c": 19.311, "beta": 112.65}, "sites": [["K", "4e", 0.2, 0.1284, 0.203], ["K", "4e", 0.279, 0.0841, 0.551], ["K", "4e", 0.29, 0.1001, 0.886], ["Cr", "4e", 0.218, 0.7272, 0.781], ["Cr", "4e", 0.2227, 0.7207, 0.6046], ["P", "4e", 0.027, 0.1618, 0.354], ["P", "4e", 0.244, 0.7408, 0.462], ["P", "4e", 0.487, 0.6349, 0.746], ["S", "4e", 0.064, 0.6675, 0.665], ["S", "4e", 0.071, 0.628, 0.067], ["S", "4e", 0.091, 0.607, 0.253], ["S", "4e", 0.103, 0.668, 0.876], ["S", "4e", 0.115, 0.609, 0.474], ["S", "4e", 0.247, 0.1703, 0.387], ["S", "4e", 0.286, 0.123, 0.722], ["S", "4e", 0.358, 0.684, 0.399], ["S", "4e", 0.381, 0.56, 0.64], ["S", "4e", 0.383, 0.679, 0.062], ["S", "4e", 0.395, 0.703, 0.233], ["S", "4e", 0.411, 0.582, 0.832]]}}, "notes_on_the_results": {"notes": ["It was stopped before it finished."]}, "run_times": {"this_calculation": ["The learned potential PET-OMat, first guess at the structure, which DFT may not use (80 atoms): 22 s on 4 vCPUs (AMD EPYC).", "VASP, LAK single point, 9 runs (80 atoms, 4 k-points, light settings): from 36 min (spin-polarised) to 4.7 h on 16 vCPUs, summing to 10 h.", "VASP, LAK single point, 2 runs (80 atoms, 12 k-points, spin-polarised): 83 min to 2.1 h each on 32 vCPUs (AMD EPYC).", "The learned potential PET-OMat, finite-difference Hessian to precondition DFT's relaxation, 2 runs (80 atoms): 20 to 22 s each on 4 vCPUs (Intel Xeon).", "VASP, LAK relaxation, 2 runs (80 atoms, spin-polarised): 6.3 h (2 k-points, 15 steps) and 9.1 h (4 k-points, 14 steps) on 32 vCPUs.", "VASP, LAK single point with band energies, unfinished (80 atoms, 12 k-points, spin-polarised): 10 h on 32 vCPUs (Intel Xeon).", "Together these used 1090 vCPU-hours."]}}